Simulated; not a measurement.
{"formula": "Ti2Pt9Al", "space_group": "P4/mmm", "property": "orbital make-up of the electronic states", "method": {"name": "r²SCAN, with Löwdin's projections of the states", "program": "our DFT code", "known_error": "In our tests on 61 crystals, our DFT code and VASP agreed within 0.05 eV on a centre and 1 point on a share nine times in ten, but another choice of orbitals often changes a share by 10 to 60% of itself, and typically moves a centre by 0.1 eV, or by 0.3 for an early metal's d and 0.7 for a metal's p."}, "notes": ["Our DFT code projects the states on free atoms' orbitals, made orthogonal by Löwdin's method, and our own script averages over energy, so counts and shares are approximate.", "A shell's centre is the mean energy of the middle 80% of its filled states, over all its element's atoms, and its marks are the means around their 10% and 90% points. Its count includes its share of the bonds, so a formally empty shell has one too.", "Energies are from the Fermi level, and states are counted down to −12 eV, or −17 for Ti 3d and Al 3p. A shell may have gaps between its marks, so its centre is a mean and needn't be a level. Weight in a distant band can pull a mark far out, and the centre too.", "Densities of states are of both spins, and are converged to about 5%, except beside narrow peaks and in dips. Those at the Fermi level are averaged over about 0.1 eV, so beside a steep edge they take in its tail.", "The rest of the states lies in shells that aren't named, such as most elements' outer s, or in no orbital, as between the atoms. Most metals' empty p shells aren't projected on, so their neighbours' counts and shares take in part of that weight.", "These states are calculated without spin–orbit coupling, which would split Pt 5d."], "structure": {"cell": {"a": 3.911, "c": 11.723}, "sites": [["Ti", "2g", 0, 0, 0.3302], ["Pt", "1c", 0.5, 0.5, 0], ["Pt", "2e", 0, 0.5, 0.5], ["Pt", "2h", 0.5, 0.5, 0.3337], ["Pt", "4i", 0, 0.5, 0.1682], ["Al", "1a", 0, 0, 0]], "relaxed_in": "r²SCAN", "starting_structure": "a calculated one from the Alexandria database"}, "values": {"filled_shells": {"Ti 3d": {"electrons_per_atom": 2.7, "centre_eV": -3.26, "lower_mark_eV": -6.3, "upper_mark_eV": -1.0}, "Pt 5d": {"electrons_per_atom": 8.9, "centre_eV": -3.88, "lower_mark_eV": -6.3, "upper_mark_eV": -1.3}, "Al 3p": {"electrons_per_atom": 2.1, "centre_eV": -5.13, "lower_mark_eV": -8.1, "upper_mark_eV": -1.6}}, "states_at_the_fermi_level_per_eV_per_atom": 0.35, "mean_states_per_eV_per_atom_in_ranges_from_the_fermi_level": {"−1.5 to 0 eV": 0.65, "−0.3 to 0 eV": 0.52, "0 to 0.3 eV": 0.26, "0 to 1.5 eV": 0.9}, "shares_at_the_fermi_level_percent": {"Pt 5d": 88, "Ti 3d": 6, "Al 3p": 2, "the rest": 5}, "states_at_the_fermi_level_per_eV_per_atom_of_its_element": {"Ti 3d": 0.13, "Pt 5d": 0.41, "Al 3p": 0.065}}, "ground_state": {"method": "r²SCAN", "program": "our DFT code", "energy_above_hull_meV_per_atom": 0, "magnetic_order": "none"}, "notes_on_the_results": {"notes": ["Within 1.5 eV of the Fermi level the density of states, per eV and atom and averaged over about 0.1 eV, is highest (1.58) at +0.85 eV. Within 1.5 eV of the Fermi level it is lowest (0.16) at +0.35 eV."]}, "run_times": {"this_property": ["Our DFT code, r²SCAN single point with density of states (12 atoms, 243 k-points, 1,734-point k-mesh for the density of states): 22 s on 16 vCPUs (AMD EPYC)."]}}